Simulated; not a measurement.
{"formula": "BeGeP2", "space_group": "I-42d", "property": "vacancy", "of": {"defect": "P vacancy", "charge": 0}, "method": {"name": "r²SCAN supercell, relaxed in a fixed cell", "program": "dft", "known_error": "In 25 pure metals the vacancy's energy was 0.3 eV from the measured one on average and up to 1.1 eV off, and five vacancies other than O's in compounds with a gap were 0.2 to 1.1 eV too low; no alloy or metallic compound was checked, and of magnetic compounds only two oxides, whose O vacancies were 0.3 and 0.9 eV too high."}, "notes": ["It is in a supercell of 64 atoms that repeats every 10.4 Å.", "In the compound the chemical potential of P is at most its element's, and wherever it is lower, the vacancy costs less by as much.", "Only the neutral defect was calculated, though in a crystal with a gap a charged one may cost less.", "The remaining notes are on the crystal's structure and ground state.", "The gap in r²SCAN is typically 20 to 30% too narrow, by our tests."], "structure": {"cell": {"a": 5.185, "c": 10.399}, "sites": [["Be", "4a", 0, 0, 0], ["Ge", "4b", 0, 0, 0.5], ["P", "8d", 0.2245, 0.25, 0.125]], "relaxed_in": "r²SCAN", "starting_structure": "a calculated one from the Materials Project"}, "values": {"formation_energy_with_its_atom_put_in_its_element_eV": 2.75, "the_same_with_no_atom_moved_eV": 3.33, "element_as": "black P (space group Cmce; measured enthalpies usually start from red P or else from white P, which lies higher)", "change_of_net_moment_muB": 1.0}, "ground_state": {"method": "r²SCAN", "program": "dft", "energy_above_hull_meV_per_atom": 0, "magnetic_order": "none"}, "notes_on_the_results": {"notes": ["Relaxing moves the nearest atoms: 2 Be by 0.33 Å outwards; 2 Ge by 0.27 Å inwards. The only distance that shortens by 0.4 Å or more, to under 3.6 Å, is Ge–Ge, from 3.67 to 3.21 Å.", "The crystal's gap in r²SCAN is 1.14 eV, and the vacancy leaves 1.0 electrons in it, about 0.3 eV above the valence band, and 1.0 empty states in it, about 0.8 eV above the valence band.", "A learned potential (PET-OMat) gave DFT its first guess, and found no other low minimum by pushing the atoms around this vacancy. From the undistorted crystal, DFT reached the same energy."]}, "run_times": {"this_property": ["The learned potential PET-OMat, relaxations of a supercell with a vacancy (63 atoms, 1 defect position): 33 s on 16 vCPUs (AMD EPYC).", "r²SCAN relaxation in a fixed cell, 5 runs (9 k-points): from 18 s (64 atoms, 4 steps) to 37 s (63 atoms, spin-polarised, 4 steps) on 16 vCPUs (AMD EPYC), summing to 2.3 min.", "r²SCAN single point, 6 runs (63 atoms, spin-polarised): from 22 s to 36 s (both of those: 9 k-points) on 16 vCPUs, summing to 2.8 min.", "r²SCAN single point, 2 runs (8 atoms): 5 s (72 k-points) and 6 s (128 k-points) on 4 vCPUs (AMD EPYC).", "Together these used 91 vCPU-minutes.", "Its runs, timed or not, include those on the perfect crystal, but not any shared ones behind its element's energy."]}}